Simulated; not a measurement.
{"material": "amorphous Mg₀.₇P₀.₃O₁.₄₅ on 4H-SiC", "family": "amorphous insulators on GaN and silicon carbide", "design": {"channel": "4H-SiC", "host": "Mg", "guest": "P", "share": 0.3, "nitrogen": 0}, "what": "one periodic stack of amorphous Mg₀.₇P₀.₃O₁.₄₅ and 4H-SiC(0001), with two interfaces", "formula": "Mg32C120H24O79P14Si120", "method": "Quenched from the melt with the learned potential PET-MAD, and partly relaxed in r²SCAN with the channel's inner planes held. The barriers use this stack's line-up, HSE06 edges for the channel, and dielectric-dependent PBE0 edges for the vibrating glass. The channel is two mirrored halves, whose backs are capped with hydrogen and face each other across a gap.", "check_against_measurements": {"summary": "Barriers for holes were compared with 18 photoemission values from three groups, mostly of simple oxides on GaN. A change of insulator within one group's values was 0.63 eV off, against 1.03 eV for predicting no change, but among the metal oxides alone it was hardly better than predicting no change. Barriers for electrons failed the same check (1.6 eV off, no better than no change), and oxynitrides, the interface's own dipole and the other properties are unchecked.", "properties": {"barrier for holes": {"bar": "missed, with an error in a change of 0.63 eV, where 0.5 was allowed and predicting no change gives 1.03", "least_change_taken_as_resolved": "0.65 eV"}}, "failed": {"barrier for electrons": "an error in a change of 1.63 eV, against a bar of 0.50 and 1.60 for predicting no change"}}, "known_limit": "Against 12 measured cases on GaN and SiC, ten of this method's conduction edges were within about 0.8 eV, as often high as low. MgO's was about 3 eV too low, and that of an oxide of Al and Ti 1.5 eV too high. So a change in the barrier for electrons between insulators was no better than predicting none.", "caveats": ["By our own rule, a cell is partly crystallised if its cations' strongest Bragg peak is over half a perfect crystal's. Glassy ones have 0.15 to 0.4 of it, and some lie between.", "The hybrid's gaps of these glasses can miss those of real films by about 2 eV either way. Silica's is 9.9 eV against a measured 8.9 (Afanas'ev and Stesmans, 2000), and MgO's barriers on GaN are 2.3 eV for holes and 0.1 for electrons, against a measured 1.2 and 2.8 (Supardan and colleagues, 2019)."], "why_null": "On GaN, this method put the conduction edge about 3 eV too low for MgO, and 1.5 eV too high for an oxide of Al and Ti, so it gives no barrier for electrons for insulators like those.", "quench_ps": 13.8, "partly_crystallised": false, "strongest_bragg_peak_of_the_cations": 0.279, "barriers_ev": {"electrons": null, "holes": 3.873}, "r2scan_gap_at_one_k_point_ev": 3.106, "largest_force_left_ev_angstrom": 0.084, "structure_from_learned_potential": {"lattice_angstrom": [[9.228, 5.328, 0.0], [-9.228, 5.328, 0.0], [0.0, 0.0, 45.471]], "sites_fractional": [["Si", 0.9967, 0.5032, 0.6022], ["Si", 0.167, 0.8392, 0.6047], ["Si", 0.0019, 0.0053, 0.6038], ["Si", 0.1716, 0.3402, 0.6033], ["Si", 0.3331, 0.6712, 0.6028], ["Si", 0.3348, 0.1705, 0.6031], ["Si", 0.5002, 0.5043, 0.6025], ["Si", 0.6687, 0.8414, 0.6035], ["Si", 0.499, 0.0036, 0.6038], ["Si", 0.6687, 0.3399, 0.6005], ["Si", 0.8335, 0.6702, 0.6006], ["Si", 0.8375, 0.1689, 0.6048], ["C", 0.1643, 0.6702, 0.59], ["C", 0.3335, 0.003, 0.5893], ["C", 0.1689, 0.171, 0.589], ["C", 0.3348, 0.5054, 0.5884], ["C", 0.5008, 0.8386, 0.5889], ["C", 0.5008, 0.3367, 0.5887], ["C", 0.6675, 0.6722, 0.5892], ["C", 0.8355, 0.0042, 0.5891], ["C", 0.669, 0.1704, 0.5904], ["C", 0.8337, 0.5038, 0.5871], ["C", 0.0011, 0.8373, 0.5896], ["C", 0.0009, 0.3375, 0.5902], ["Si", 0.1662, 0.6674, 0.5478], ["Si", 0.3331, 0.0001, 0.5477], ["Si", 0.167, 0.1673, 0.5477], ["Si", 0.3334, 0.5008, 0.5473], ["Si", 0.5002, 0.8344, 0.5476], ["Si", 0.4995, 0.3336, 0.5471], ["Si", 0.6665, 0.668, 0.5474], ["Si", 0.8337, 0.0008, 0.5477], ["Si", 0.6671, 0.1667, 0.5478], ["Si", 0.8335, 0.5005, 0.5463], ["Si", 0.0006, 0.8345, 0.5476], ["Si", 0.0001, 0.3337, 0.5479], ["C", 0.1667, 0.5, 0.5336], ["C", 0.3333, 0.8333, 0.5336], ["C", 0.1667, 1.0, 0.5336], ["C", 0.3333, 0.3333, 0.5336], ["C", 0.5, 0.6667, 0.5336], ["C", 0.5, 0.1667, 0.5336], ["C", 0.6667, 0.5, 0.5336], ["C", 0.8333, 0.8333, 0.5336], ["C", 0.6667, 1.0, 0.5336], ["C", 0.8333, 0.3333, 0.5336], ["C", 0.0, 0.6667, 0.5336], ["C", 0.0, 0.1667, 0.5336], ["Si", 0.1667, 0.5, 0.4919], ["Si", 0.3333, 0.8333, 0.4919], ["Si", 0.1667, 1.0, 0.4919], ["Si", 0.3333, 0.3333, 0.4919], ["Si", 0.5, 0.6667, 0.4919], ["Si", 0.5, 0.1667, 0.4919], ["Si", 0.6667, 0.5, 0.4919], ["Si", 0.8333, 0.8333, 0.4919], ["Si", 0.6667, 1.0, 0.4919], ["Si", 0.8333, 0.3333, 0.4919], ["Si", 0.0, 0.6667, 0.4919], ["Si", 0.0, 0.1667, 0.4919], ["C", 0.1667, 0.6667, 0.4781], ["C", 0.3333, 0.0, 0.4781], ["C", 0.1667, 0.1667, 0.4781], ["C", 0.3333, 0.5, 0.4781], ["C", 0.5, 0.8333, 0.4781], ["C", 0.5, 0.3333, 0.4781], ["C", 0.6667, 0.6667, 0.4781], ["C", 0.8333, 0.0, 0.4781], ["C", 0.6667, 0.1667, 0.4781], ["C", 0.8333, 0.5, 0.4781], ["C", 0.0, 0.8333, 0.4781], ["C", 0.0, 0.3333, 0.4781], ["Si", 0.1667, 0.6667, 0.4365], ["Si", 0.3333, 0.0, 0.4365], ["Si", 0.1667, 0.1667, 0.4365], ["Si", 0.3333, 0.5, 0.4365], ["Si", 0.5, 0.8333, 0.4365], ["Si", 0.5, 0.3333, 0.4365], ["Si", 0.6667, 0.6667, 0.4365], ["Si", 0.8333, 0.0, 0.4365], ["Si", 0.6667, 0.1667, 0.4365], ["Si", 0.8333, 0.5, 0.4365], ["Si", 0.0, 0.8333, 0.4365], ["Si", 0.0, 0.3333, 0.4365], ["C", 1.0, 0.5, 0.4228], ["C", 0.1667, 0.8333, 0.4228], ["C", 0.0, 0.0, 0.4228], ["C", 0.1667, 0.3333, 0.4228], ["C", 0.3333, 0.6667, 0.4228], ["C", 0.3333, 0.1667, 0.4228], ["C", 0.5, 0.5, 0.4228], ["C", 0.6667, 0.8333, 0.4228], ["C", 0.5, 1.0, 0.4228], ["C", 0.6667, 0.3333, 0.4228], ["C", 0.8333, 0.6667, 0.4228], ["C", 0.8333, 0.1667, 0.4228], ["Si", 1.0, 0.5, 0.3812], ["Si", 0.1667, 0.8333, 0.3812], ["Si", 0.0, 0.0, 0.3812], ["Si", 0.1667, 0.3333, 0.3812], ["Si", 0.3333, 0.6667, 0.3812], ["Si", 0.3333, 0.1667, 0.3812], ["Si", 0.5, 0.5, 0.3812], ["Si", 0.6667, 0.8333, 0.3812], ["Si", 0.5, 1.0, 0.3812], ["Si", 0.6667, 0.3333, 0.3812], ["Si", 0.8333, 0.6667, 0.3812], ["Si", 0.8333, 0.1667, 0.3812], ["C", 0.1667, 0.6667, 0.3673], ["C", 0.3333, 0.0, 0.3673], ["C", 0.1667, 0.1667, 0.3673], ["C", 0.3333, 0.5, 0.3673], ["C", 0.5, 0.8333, 0.3673], ["C", 0.5, 0.3333, 0.3673], ["C", 0.6667, 0.6667, 0.3673], ["C", 0.8333, 0.0, 0.3673], ["C", 0.6667, 0.1667, 0.3673], ["C", 0.8333, 0.5, 0.3673], ["C", 0.0, 0.8333, 0.3673], ["C", 0.0, 0.3333, 0.3673], ["H", 0.1667, 0.6667, 0.3438], ["H", 0.3333, 0.0, 0.3438], ["H", 0.1667, 0.1667, 0.3438], ["H", 0.3333, 0.5, 0.3438], ["H", 0.5, 0.8333, 0.3438], ["H", 0.5, 0.3333, 0.3438], ["H", 0.6667, 0.6667, 0.3438], ["H", 0.8333, 0.0, 0.3438], ["H", 0.6667, 0.1667, 0.3438], ["H", 0.8333, 0.5, 0.3438], ["H", 0.0, 0.8333, 0.3438], ["H", 0.0, 0.3333, 0.3438], ["Si", 0.003, 0.5002, 0.9997], ["Si", 0.1676, 0.8336, 0.9997], ["Si", 0.9983, 0.9977, 0.0006], ["Si", 0.1687, 0.3351, 0.0007], ["Si", 0.3344, 0.6671, 0.9997], ["Si", 0.3332, 0.1671, 0.0003], ["Si", 0.5025, 0.501, 0.9988], ["Si", 0.6674, 0.8363, 0.9992], ["Si", 0.5001, 0.9999, 0.9993], ["Si", 0.6705, 0.336, 1.0], ["Si", 0.8324, 0.6649, 0.9996], ["Si", 0.8357, 0.1672, 1.0], ["C", 0.1682, 0.6675, 0.0136], ["C", 0.3339, 0.0006, 0.0135], ["C", 0.1659, 0.1664, 0.0139], ["C", 0.3364, 0.5009, 0.0134], ["C", 0.5006, 0.8339, 0.0137], ["C", 0.5015, 0.3347, 0.0134], ["C", 0.667, 0.6676, 0.0128], ["C", 0.8334, 0.0001, 0.014], ["C", 0.6676, 0.167, 0.0132], ["C", 0.8364, 0.5016, 0.0139], ["C", 0.9994, 0.8313, 0.0136], ["C", 0.0019, 0.3338, 0.014], ["Si", 0.1669, 0.6669, 0.0552], ["Si", 0.3336, 1.0, 0.0552], ["Si", 0.1664, 0.1666, 0.0554], ["Si", 0.3342, 0.5003, 0.0552], ["Si", 0.5001, 0.8335, 0.0551], ["Si", 0.5003, 0.3338, 0.0551], ["Si", 0.6665, 0.6668, 0.0549], ["Si", 0.8331, 1.0, 0.0554], ["Si", 0.6666, 0.1665, 0.055], ["Si", 0.834, 0.5005, 0.0553], ["Si", 0.9998, 0.8326, 0.0552], ["Si", 0.0002, 0.3334, 0.0554], ["C", 0.1667, 0.5, 0.0691], ["C", 0.3333, 0.8333, 0.0691], ["C", 0.1667, 1.0, 0.0691], ["C", 0.3333, 0.3333, 0.0691], ["C", 0.5, 0.6667, 0.0691], ["C", 0.5, 0.1667, 0.0691], ["C", 0.6667, 0.5, 0.0691], ["C", 0.8333, 0.8333, 0.0691], ["C", 0.6667, 1.0, 0.0691], ["C", 0.8333, 0.3333, 0.0691], ["C", 0.0, 0.6667, 0.0691], ["C", 0.0, 0.1667, 0.0691], ["Si", 0.1667, 0.5, 0.1107], ["Si", 0.3333, 0.8333, 0.1107], ["Si", 0.1667, 1.0, 0.1107], ["Si", 0.3333, 0.3333, 0.1107], ["Si", 0.5, 0.6667, 0.1107], ["Si", 0.5, 0.1667, 0.1107], ["Si", 0.6667, 0.5, 0.1107], ["Si", 0.8333, 0.8333, 0.1107], ["Si", 0.6667, 1.0, 0.1107], ["Si", 0.8333, 0.3333, 0.1107], ["Si", 0.0, 0.6667, 0.1107], ["Si", 0.0, 0.1667, 0.1107], ["C", 0.1667, 0.6667, 0.1246], ["C", 0.3333, 0.0, 0.1246], ["C", 0.1667, 0.1667, 0.1246], ["C", 0.3333, 0.5, 0.1246], ["C", 0.5, 0.8333, 0.1246], ["C", 0.5, 0.3333, 0.1246], ["C", 0.6667, 0.6667, 0.1246], ["C", 0.8333, 0.0, 0.1246], ["C", 0.6667, 0.1667, 0.1246], ["C", 0.8333, 0.5, 0.1246], ["C", 0.0, 0.8333, 0.1246], ["C", 0.0, 0.3333, 0.1246], ["Si", 0.1667, 0.6667, 0.1661], ["Si", 0.3333, 0.0, 0.1661], ["Si", 0.1667, 0.1667, 0.1661], ["Si", 0.3333, 0.5, 0.1661], ["Si", 0.5, 0.8333, 0.1661], ["Si", 0.5, 0.3333, 0.1661], ["Si", 0.6667, 0.6667, 0.1661], ["Si", 0.8333, 0.0, 0.1661], ["Si", 0.6667, 0.1667, 0.1661], ["Si", 0.8333, 0.5, 0.1661], ["Si", 0.0, 0.8333, 0.1661], ["Si", 0.0, 0.3333, 0.1661], ["C", 1.0, 0.5, 0.1798], ["C", 0.1667, 0.8333, 0.1798], ["C", 0.0, 0.0, 0.1798], ["C", 0.1667, 0.3333, 0.1798], ["C", 0.3333, 0.6667, 0.1798], ["C", 0.3333, 0.1667, 0.1798], ["C", 0.5, 0.5, 0.1798], ["C", 0.6667, 0.8333, 0.1798], ["C", 0.5, 1.0, 0.1798], ["C", 0.6667, 0.3333, 0.1798], ["C", 0.8333, 0.6667, 0.1798], ["C", 0.8333, 0.1667, 0.1798], ["Si", 1.0, 0.5, 0.2215], ["Si", 0.1667, 0.8333, 0.2215], ["Si", 0.0, 0.0, 0.2215], ["Si", 0.1667, 0.3333, 0.2215], ["Si", 0.3333, 0.6667, 0.2215], ["Si", 0.3333, 0.1667, 0.2215], ["Si", 0.5, 0.5, 0.2215], ["Si", 0.6667, 0.8333, 0.2215], ["Si", 0.5, 1.0, 0.2215], ["Si", 0.6667, 0.3333, 0.2215], ["Si", 0.8333, 0.6667, 0.2215], ["Si", 0.8333, 0.1667, 0.2215], ["C", 0.1667, 0.6667, 0.2354], ["C", 0.3333, 0.0, 0.2354], ["C", 0.1667, 0.1667, 0.2354], ["C", 0.3333, 0.5, 0.2354], ["C", 0.5, 0.8333, 0.2354], ["C", 0.5, 0.3333, 0.2354], ["C", 0.6667, 0.6667, 0.2354], ["C", 0.8333, 0.0, 0.2354], ["C", 0.6667, 0.1667, 0.2354], ["C", 0.8333, 0.5, 0.2354], ["C", 0.0, 0.8333, 0.2354], ["C", 0.0, 0.3333, 0.2354], ["H", 0.1667, 0.6667, 0.2589], ["H", 0.3333, 0.0, 0.2589], ["H", 0.1667, 0.1667, 0.2589], ["H", 0.3333, 0.5, 0.2589], ["H", 0.5, 0.8333, 0.2589], ["H", 0.5, 0.3333, 0.2589], ["H", 0.6667, 0.6667, 0.2589], ["H", 0.8333, 0.0, 0.2589], ["H", 0.6667, 0.1667, 0.2589], ["H", 0.8333, 0.5, 0.2589], ["H", 0.0, 0.8333, 0.2589], ["H", 0.0, 0.3333, 0.2589], ["O", 0.927, 0.9707, 0.8399], ["P", 0.3954, 0.6765, 0.7078], ["O", 0.1632, 0.8731, 0.735], ["O", 0.9549, 0.7422, 0.864], ["O", 0.7008, 0.1096, 0.7742], ["Mg", 0.1545, 0.1553, 0.9464], ["O", 0.6968, 0.2875, 0.8652], ["Mg", 0.8481, 0.497, 0.9418], ["O", 0.4748, 0.3293, 0.6931], ["O", 0.3341, 0.7861, 0.9008], ["Mg", 0.1708, 0.0202, 0.6631], ["O", 0.7252, 0.563, 0.8933], ["O", 0.9993, 0.489, 0.9639], ["O", 0.6043, 0.593, 0.7933], ["Mg", 0.4628, 0.8563, 0.8323], ["Mg", 0.0554, 0.7575, 0.7674], ["Mg", 0.0773, 0.4764, 0.7327], ["O", 0.839, 0.1656, 0.964], ["O", 0.5019, 0.4411, 0.8361], ["Mg", 0.1457, 0.5636, 0.8087], ["O", 0.186, 0.0925, 0.904], ["O", 0.1256, 0.8595, 0.8064], ["P", 0.7597, 0.2239, 0.7104], ["P", 0.1488, 0.3005, 0.7754], ["O", 0.4071, 0.9939, 0.8026], ["O", 0.4971, 0.5058, 0.6379], ["Mg", 0.6297, 0.9291, 0.7442], ["P", 0.6132, 0.4654, 0.8115], ["Mg", 0.993, 0.3243, 0.9421], ["O", 0.6627, 0.8467, 0.6394], ["Mg", 0.3281, 0.8356, 0.6618], ["O", 0.1714, 0.338, 0.964], ["P", 0.3777, 0.6705, 0.8928], ["O", 0.7433, 0.0718, 0.7153], ["Mg", 0.8506, 0.421, 0.8402], ["O", 0.8591, 0.8136, 0.9109], ["O", 0.2781, 0.0869, 0.8353], ["O", 0.6864, 0.3697, 0.6378], ["O", 0.4672, 0.7191, 0.7385], ["O", 0.8303, 0.6449, 0.6374], ["O", 0.8697, 0.7309, 0.7814], ["O", 0.9212, 0.3355, 0.7083], ["O", 0.36, 0.1339, 0.7417], ["O", 0.1784, 0.3425, 0.6388], ["O", 0.3362, 0.6811, 0.6383], ["O", 0.6751, 0.9507, 0.84], ["P", 0.7239, 0.6942, 0.7669], ["Mg", 0.0672, 0.3699, 0.8747], ["Mg", 0.1354, 0.1395, 0.8283], ["O", 0.8995, 0.1796, 0.8597], ["P", 0.6997, 0.2446, 0.8979], ["O", 0.9843, 0.2708, 0.7659], ["P", 0.215, 0.2404, 0.8942], ["O", 0.2376, 0.6404, 0.7115], ["Mg", 0.3041, 0.2619, 0.7195], ["O", 0.1683, 0.8344, 0.9634], ["O", 0.3721, 0.3556, 0.9048], ["O", 0.7169, 0.8305, 0.7654], ["O", 0.5822, 0.277, 0.91], ["O", 0.671, 0.8449, 0.9632], ["O", 0.4961, 0.6774, 0.9131], ["O", 0.1115, 0.6085, 0.7681], ["Mg", 0.6561, 0.4382, 0.7132], ["Mg", 0.921, 0.7863, 0.8242], ["O", 0.3335, 0.9968, 0.6932], ["O", 0.2373, 0.526, 0.8998], ["Mg", 0.3438, 0.3513, 0.6632], ["O", 0.3638, 0.6989, 0.8035], ["O", 0.5055, 0.5029, 0.9615], ["O", 0.6755, 0.3513, 0.9644], ["O", 0.9599, 0.5022, 0.6393], ["Mg", 0.0029, 0.8315, 0.9442], ["O", 0.4978, 0.0088, 0.6402], ["P", 0.8359, 0.0477, 0.8404], ["O", 0.6923, 0.5979, 0.7407], ["P", 0.8466, 0.2108, 0.7876], ["O", 0.9854, 0.6718, 0.912], ["O", 0.4971, 0.9898, 0.9632], ["O", 0.1971, 0.2752, 0.862], ["P", 0.8757, 0.6991, 0.8937], ["O", 0.0585, 0.5249, 0.8497], ["O", 0.8859, 0.1173, 0.8075], ["Mg", 0.5308, 0.1585, 0.7688], ["O", 0.8547, 0.3524, 0.9109], ["O", 0.0966, 0.2602, 0.9112], ["O", 0.8604, 0.3414, 0.8026], ["O", 0.4778, 0.813, 0.6874], ["O", 0.4266, 0.9466, 0.7428], ["Mg", 0.0238, 0.1842, 0.6612], ["O", 0.6632, 0.0912, 0.9045], ["Mg", 0.502, 0.6726, 0.6562], ["Mg", 0.5003, 0.1912, 0.6672], ["P", 0.2751, 0.9552, 0.8225], ["O", 0.3312, 0.6634, 0.9638], ["O", 0.8285, 0.6628, 0.9627], ["O", 0.0019, 0.9915, 0.9647], ["P", 0.8249, 0.5084, 0.6513], ["O", 0.5744, 0.3376, 0.7924], ["O", 0.6856, 0.2768, 0.7331], ["O", 0.2825, 0.8574, 0.8469], ["Mg", 0.5519, 0.3869, 0.8774], ["O", 0.1697, 0.1798, 0.6873], ["O", 0.7645, 0.5377, 0.8253], ["O", 0.4184, 0.679, 0.8601], ["O", 0.4089, 0.5553, 0.693], ["O", 0.329, 0.1747, 0.9644], ["O", 0.8146, 0.5145, 0.6837], ["Mg", 0.4987, 0.315, 0.9442], ["O", 0.6759, 0.1975, 0.6814], ["O", 0.8443, 0.1588, 0.6406], ["O", 0.1972, 0.4043, 0.8022], ["O", 0.3446, 0.1766, 0.6394], ["O", 0.2276, 0.3686, 0.7469], ["O", 0.1746, 0.8528, 0.6407], ["Mg", 0.669, 0.6952, 0.9385], ["Mg", 0.3373, 0.5076, 0.9408], ["Mg", 0.6718, 0.0136, 0.9433], ["O", 0.1409, 0.1622, 0.7848], ["Mg", 0.666, 0.0139, 0.6628], ["O", 0.0114, 0.0121, 0.6393], ["Mg", 0.3268, 0.7425, 0.7634], ["Mg", 0.1358, 0.7102, 0.8745], ["P", 0.3179, 0.9859, 0.7275], ["Mg", 0.3282, 0.8268, 0.9441], ["Mg", 0.4081, 0.5613, 0.8223]]}, "structure_after_r2scan": {"lattice_angstrom": [[9.228, 5.328, 0.0], [-9.228, 5.328, 0.0], [0.0, 0.0, 45.471]], "sites_fractional": [["Si", 0.997, 0.5009, 0.6018], ["Si", 0.1663, 0.8363, 0.6042], ["Si", 0.0004, 0.002, 0.6034], ["Si", 0.1712, 0.3376, 0.6032], ["Si", 0.3331, 0.6686, 0.603], ["Si", 0.3341, 0.1678, 0.6027], ["Si", 0.4997, 0.5017, 0.6026], ["Si", 0.6675, 0.8378, 0.6034], ["Si", 0.4971, 0.0003, 0.6032], ["Si", 0.6681, 0.337, 0.6003], ["Si", 0.8329, 0.6674, 0.6007], ["Si", 0.8383, 0.1677, 0.6039], ["C", 0.1647, 0.668, 0.59], ["C", 0.3326, 0.0008, 0.589], ["C", 0.168, 0.1685, 0.5889], ["C", 0.3347, 0.5033, 0.5885], ["C", 0.5001, 0.836, 0.5889], ["C", 0.5006, 0.3348, 0.5888], ["C", 0.6672, 0.6696, 0.5894], ["C", 0.8343, 0.0013, 0.589], ["C", 0.6682, 0.1679, 0.5903], ["C", 0.8333, 0.5015, 0.5871], ["C", 1.0, 0.8344, 0.5895], ["C", 0.0014, 0.3362, 0.5898], ["Si", 0.1663, 0.6669, 0.5478], ["Si", 0.3329, 0.9997, 0.5476], ["Si", 0.1669, 0.1669, 0.5476], ["Si", 0.3335, 0.5005, 0.5474], ["Si", 0.5001, 0.8338, 0.5476], ["Si", 0.4995, 0.3333, 0.5472], ["Si", 0.6665, 0.6676, 0.5475], ["Si", 0.8334, 0.0001, 0.5476], ["Si", 0.6668, 0.1662, 0.5477], ["Si", 0.8334, 0.5002, 0.5463], ["Si", 0.0003, 0.8339, 0.5476], ["Si", 0.0004, 0.3337, 0.5477], ["C", 0.1667, 0.5, 0.5336], ["C", 0.3333, 0.8333, 0.5336], ["C", 0.1667, 1.0, 0.5336], ["C", 0.3333, 0.3333, 0.5336], ["C", 0.5, 0.6667, 0.5336], ["C", 0.5, 0.1667, 0.5336], ["C", 0.6667, 0.5, 0.5336], ["C", 0.8333, 0.8333, 0.5336], ["C", 0.6667, 1.0, 0.5336], ["C", 0.8333, 0.3333, 0.5336], ["C", 0.0, 0.6667, 0.5336], ["C", 0.0, 0.1667, 0.5336], ["Si", 0.1667, 0.5, 0.4919], ["Si", 0.3333, 0.8333, 0.4919], ["Si", 0.1667, 1.0, 0.4919], ["Si", 0.3333, 0.3333, 0.4919], ["Si", 0.5, 0.6667, 0.4919], ["Si", 0.5, 0.1667, 0.4919], ["Si", 0.6667, 0.5, 0.4919], ["Si", 0.8333, 0.8333, 0.4919], ["Si", 0.6667, 1.0, 0.4919], ["Si", 0.8333, 0.3333, 0.4919], ["Si", 0.0, 0.6667, 0.4919], ["Si", 0.0, 0.1667, 0.4919], ["C", 0.1667, 0.6667, 0.4781], ["C", 0.3333, 0.0, 0.4781], ["C", 0.1667, 0.1667, 0.4781], ["C", 0.3333, 0.5, 0.4781], ["C", 0.5, 0.8333, 0.4781], ["C", 0.5, 0.3333, 0.4781], ["C", 0.6667, 0.6667, 0.4781], ["C", 0.8333, 0.0, 0.4781], ["C", 0.6667, 0.1667, 0.4781], ["C", 0.8333, 0.5, 0.4781], ["C", 0.0, 0.8333, 0.4781], ["C", 0.0, 0.3333, 0.4781], ["Si", 0.1667, 0.6667, 0.4365], ["Si", 0.3333, 0.0, 0.4365], ["Si", 0.1667, 0.1667, 0.4365], ["Si", 0.3333, 0.5, 0.4365], ["Si", 0.5, 0.8333, 0.4365], ["Si", 0.5, 0.3333, 0.4365], ["Si", 0.6667, 0.6667, 0.4365], ["Si", 0.8333, 0.0, 0.4365], ["Si", 0.6667, 0.1667, 0.4365], ["Si", 0.8333, 0.5, 0.4365], ["Si", 0.0, 0.8333, 0.4365], ["Si", 0.0, 0.3333, 0.4365], ["C", 1.0, 0.5, 0.4228], ["C", 0.1667, 0.8333, 0.4228], ["C", 0.0, 0.0, 0.4228], ["C", 0.1667, 0.3333, 0.4228], ["C", 0.3333, 0.6667, 0.4228], ["C", 0.3333, 0.1667, 0.4228], ["C", 0.5, 0.5, 0.4228], ["C", 0.6667, 0.8333, 0.4228], ["C", 0.5, 1.0, 0.4228], ["C", 0.6667, 0.3333, 0.4228], ["C", 0.8333, 0.6667, 0.4228], ["C", 0.8333, 0.1667, 0.4228], ["Si", 1.0, 0.5, 0.3812], ["Si", 0.1667, 0.8333, 0.3812], ["Si", 0.0, 0.0, 0.3812], ["Si", 0.1667, 0.3333, 0.3812], ["Si", 0.3333, 0.6667, 0.3812], ["Si", 0.3333, 0.1667, 0.3812], ["Si", 0.5, 0.5, 0.3812], ["Si", 0.6667, 0.8333, 0.3812], ["Si", 0.5, 1.0, 0.3812], ["Si", 0.6667, 0.3333, 0.3812], ["Si", 0.8333, 0.6667, 0.3812], ["Si", 0.8333, 0.1667, 0.3812], ["C", 0.1667, 0.6667, 0.3673], ["C", 0.3333, 0.0, 0.3673], ["C", 0.1667, 0.1667, 0.3673], ["C", 0.3333, 0.5, 0.3673], ["C", 0.5, 0.8333, 0.3673], ["C", 0.5, 0.3333, 0.3673], ["C", 0.6667, 0.6667, 0.3673], ["C", 0.8333, 0.0, 0.3673], ["C", 0.6667, 0.1667, 0.3673], ["C", 0.8333, 0.5, 0.3673], ["C", 0.0, 0.8333, 0.3673], ["C", 0.0, 0.3333, 0.3673], ["H", 0.1667, 0.6667, 0.3438], ["H", 0.3333, 0.0, 0.3438], ["H", 0.1667, 0.1667, 0.3438], ["H", 0.3333, 0.5, 0.3438], ["H", 0.5, 0.8333, 0.3438], ["H", 0.5, 0.3333, 0.3438], ["H", 0.6667, 0.6667, 0.3438], ["H", 0.8333, 0.0, 0.3438], ["H", 0.6667, 0.1667, 0.3438], ["H", 0.8333, 0.5, 0.3438], ["H", 0.0, 0.8333, 0.3438], ["H", 0.0, 0.3333, 0.3438], ["Si", 0.001, 0.4977, 0.9998], ["Si", 0.165, 0.8312, 0.9997], ["Si", 0.9961, 0.9947, 0.0005], ["Si", 0.166, 0.3317, 0.0011], ["Si", 0.3323, 0.6654, 0.0003], ["Si", 0.3314, 0.1643, 0.0003], ["Si", 0.5007, 0.4978, 0.9994], ["Si", 0.6656, 0.8335, 0.9995], ["Si", 0.498, 0.9972, 0.9994], ["Si", 0.6685, 0.3332, 0.0], ["Si", 0.8305, 0.6624, 0.9998], ["Si", 0.8337, 0.1646, 0.0001], ["C", 0.1659, 0.6654, 0.0137], ["C", 0.3321, 0.9982, 0.0134], ["C", 0.1642, 0.1638, 0.0139], ["C", 0.3343, 0.4985, 0.0134], ["C", 0.4993, 0.8319, 0.0139], ["C", 0.4998, 0.3318, 0.0135], ["C", 0.6654, 0.6653, 0.0129], ["C", 0.832, 0.9979, 0.014], ["C", 0.6659, 0.1647, 0.0131], ["C", 0.8346, 0.4992, 0.0138], ["C", 0.9976, 0.8292, 0.0136], ["C", 0.9999, 0.3316, 0.0141], ["Si", 0.1663, 0.6666, 0.0552], ["Si", 0.3332, 0.9995, 0.0551], ["Si", 0.166, 0.166, 0.0554], ["Si", 0.3338, 0.4998, 0.0553], ["Si", 0.5, 0.8332, 0.0552], ["Si", 0.5, 0.3332, 0.0552], ["Si", 0.6662, 0.6664, 0.055], ["Si", 0.8329, 0.9996, 0.0553], ["Si", 0.6663, 0.1661, 0.055], ["Si", 0.8339, 0.5001, 0.0553], ["Si", 0.9995, 0.8322, 0.0552], ["Si", 0.9998, 0.3329, 0.0554], ["C", 0.1667, 0.5, 0.0691], ["C", 0.3333, 0.8333, 0.0691], ["C", 0.1667, 1.0, 0.0691], ["C", 0.3333, 0.3333, 0.0691], ["C", 0.5, 0.6667, 0.0691], ["C", 0.5, 0.1667, 0.0691], ["C", 0.6667, 0.5, 0.0691], ["C", 0.8333, 0.8333, 0.0691], ["C", 0.6667, 1.0, 0.0691], ["C", 0.8333, 0.3333, 0.0691], ["C", 0.0, 0.6667, 0.0691], ["C", 0.0, 0.1667, 0.0691], ["Si", 0.1667, 0.5, 0.1107], ["Si", 0.3333, 0.8333, 0.1107], ["Si", 0.1667, 1.0, 0.1107], ["Si", 0.3333, 0.3333, 0.1107], ["Si", 0.5, 0.6667, 0.1107], ["Si", 0.5, 0.1667, 0.1107], ["Si", 0.6667, 0.5, 0.1107], ["Si", 0.8333, 0.8333, 0.1107], ["Si", 0.6667, 1.0, 0.1107], ["Si", 0.8333, 0.3333, 0.1107], ["Si", 0.0, 0.6667, 0.1107], ["Si", 0.0, 0.1667, 0.1107], ["C", 0.1667, 0.6667, 0.1246], ["C", 0.3333, 0.0, 0.1246], ["C", 0.1667, 0.1667, 0.1246], ["C", 0.3333, 0.5, 0.1246], ["C", 0.5, 0.8333, 0.1246], ["C", 0.5, 0.3333, 0.1246], ["C", 0.6667, 0.6667, 0.1246], ["C", 0.8333, 0.0, 0.1246], ["C", 0.6667, 0.1667, 0.1246], ["C", 0.8333, 0.5, 0.1246], ["C", 0.0, 0.8333, 0.1246], ["C", 0.0, 0.3333, 0.1246], ["Si", 0.1667, 0.6667, 0.1661], ["Si", 0.3333, 0.0, 0.1661], ["Si", 0.1667, 0.1667, 0.1661], ["Si", 0.3333, 0.5, 0.1661], ["Si", 0.5, 0.8333, 0.1661], ["Si", 0.5, 0.3333, 0.1661], ["Si", 0.6667, 0.6667, 0.1661], ["Si", 0.8333, 0.0, 0.1661], ["Si", 0.6667, 0.1667, 0.1661], ["Si", 0.8333, 0.5, 0.1661], ["Si", 0.0, 0.8333, 0.1661], ["Si", 0.0, 0.3333, 0.1661], ["C", 1.0, 0.5, 0.1798], ["C", 0.1667, 0.8333, 0.1798], ["C", 0.0, 0.0, 0.1798], ["C", 0.1667, 0.3333, 0.1798], ["C", 0.3333, 0.6667, 0.1798], ["C", 0.3333, 0.1667, 0.1798], ["C", 0.5, 0.5, 0.1798], ["C", 0.6667, 0.8333, 0.1798], ["C", 0.5, 1.0, 0.1798], ["C", 0.6667, 0.3333, 0.1798], ["C", 0.8333, 0.6667, 0.1798], ["C", 0.8333, 0.1667, 0.1798], ["Si", 1.0, 0.5, 0.2215], ["Si", 0.1667, 0.8333, 0.2215], ["Si", 0.0, 0.0, 0.2215], ["Si", 0.1667, 0.3333, 0.2215], ["Si", 0.3333, 0.6667, 0.2215], ["Si", 0.3333, 0.1667, 0.2215], ["Si", 0.5, 0.5, 0.2215], ["Si", 0.6667, 0.8333, 0.2215], ["Si", 0.5, 1.0, 0.2215], ["Si", 0.6667, 0.3333, 0.2215], ["Si", 0.8333, 0.6667, 0.2215], ["Si", 0.8333, 0.1667, 0.2215], ["C", 0.1667, 0.6667, 0.2354], ["C", 0.3333, 0.0, 0.2354], ["C", 0.1667, 0.1667, 0.2354], ["C", 0.3333, 0.5, 0.2354], ["C", 0.5, 0.8333, 0.2354], ["C", 0.5, 0.3333, 0.2354], ["C", 0.6667, 0.6667, 0.2354], ["C", 0.8333, 0.0, 0.2354], ["C", 0.6667, 0.1667, 0.2354], ["C", 0.8333, 0.5, 0.2354], ["C", 0.0, 0.8333, 0.2354], ["C", 0.0, 0.3333, 0.2354], ["H", 0.1667, 0.6667, 0.2589], ["H", 0.3333, 0.0, 0.2589], ["H", 0.1667, 0.1667, 0.2589], ["H", 0.3333, 0.5, 0.2589], ["H", 0.5, 0.8333, 0.2589], ["H", 0.5, 0.3333, 0.2589], ["H", 0.6667, 0.6667, 0.2589], ["H", 0.8333, 0.0, 0.2589], ["H", 0.6667, 0.1667, 0.2589], ["H", 0.8333, 0.5, 0.2589], ["H", 0.0, 0.8333, 0.2589], ["H", 0.0, 0.3333, 0.2589], ["O", 0.9105, 0.9463, 0.8394], ["P", 0.361, 0.6419, 0.7073], ["O", 0.1628, 0.8568, 0.736], ["O", 0.9382, 0.7196, 0.8636], ["O", 0.6907, 0.1213, 0.7787], ["Mg", 0.1518, 0.1503, 0.9465], ["O", 0.6885, 0.273, 0.865], ["Mg", 0.8445, 0.4909, 0.9422], ["O", 0.4713, 0.3149, 0.6925], ["O", 0.3214, 0.7661, 0.9016], ["Mg", 0.1669, 0.013, 0.6619], ["O", 0.7138, 0.545, 0.8939], ["O", 0.9963, 0.4847, 0.9639], ["O", 0.5938, 0.5772, 0.7912], ["Mg", 0.4432, 0.8177, 0.8348], ["Mg", 0.0379, 0.7391, 0.7667], ["Mg", 0.0664, 0.4704, 0.7314], ["O", 0.8369, 0.1624, 0.964], ["O", 0.4958, 0.4271, 0.8353], ["Mg", 0.1146, 0.5233, 0.8078], ["O", 0.1784, 0.0731, 0.9031], ["O", 0.097, 0.815, 0.8081], ["P", 0.7552, 0.208, 0.7112], ["P", 0.1294, 0.2666, 0.7751], ["O", 0.3684, 0.9341, 0.799], ["O", 0.4968, 0.5022, 0.6382], ["Mg", 0.5852, 0.8784, 0.7328], ["P", 0.6035, 0.4533, 0.8098], ["Mg", 0.9923, 0.3208, 0.9427], ["O", 0.6592, 0.8413, 0.6395], ["Mg", 0.3198, 0.8236, 0.6621], ["O", 0.167, 0.3321, 0.9642], ["P", 0.3613, 0.6467, 0.8952], ["O", 0.7378, 0.06, 0.719], ["Mg", 0.8427, 0.416, 0.8414], ["O", 0.8465, 0.7983, 0.9104], ["O", 0.2643, 0.0584, 0.8308], ["O", 0.6871, 0.3636, 0.6379], ["O", 0.4044, 0.6698, 0.7399], ["O", 0.8289, 0.6391, 0.6376], ["O", 0.8557, 0.7319, 0.7793], ["O", 0.9162, 0.3179, 0.708], ["O", 0.3561, 0.1192, 0.7408], ["O", 0.178, 0.3384, 0.6386], ["O", 0.3385, 0.6782, 0.6386], ["O", 0.6583, 0.9226, 0.8408], ["P", 0.7068, 0.6773, 0.7643], ["Mg", 0.0439, 0.3442, 0.8767], ["Mg", 0.1196, 0.1132, 0.8278], ["O", 0.8831, 0.1507, 0.8614], ["P", 0.6935, 0.2313, 0.8978], ["O", 0.9686, 0.2465, 0.7663], ["P", 0.2059, 0.2204, 0.8934], ["O", 0.2071, 0.6133, 0.7032], ["Mg", 0.2993, 0.248, 0.7188], ["O", 0.1629, 0.8299, 0.9634], ["O", 0.3639, 0.3358, 0.9032], ["O", 0.6791, 0.7992, 0.7587], ["O", 0.5763, 0.2628, 0.9102], ["O", 0.668, 0.8395, 0.9633], ["O", 0.4839, 0.6594, 0.9148], ["O", 0.1005, 0.5937, 0.7673], ["Mg", 0.6534, 0.4243, 0.7116], ["Mg", 0.8977, 0.7608, 0.8236], ["O", 0.3267, 0.9793, 0.6929], ["O", 0.2216, 0.5045, 0.9036], ["Mg", 0.3422, 0.3434, 0.6628], ["O", 0.3357, 0.6577, 0.8071], ["O", 0.5021, 0.4968, 0.9619], ["O", 0.6726, 0.3473, 0.9644], ["O", 0.961, 0.4987, 0.639], ["Mg", 0.9969, 0.8256, 0.9438], ["O", 0.4939, 0.0024, 0.6399], ["P", 0.8191, 0.0229, 0.841], ["O", 0.686, 0.5763, 0.7395], ["P", 0.8413, 0.2038, 0.7898], ["O", 0.9757, 0.6597, 0.9122], ["O", 0.4941, 0.9854, 0.9633], ["O", 0.1863, 0.255, 0.8611], ["P", 0.8632, 0.6826, 0.8937], ["O", 0.0475, 0.5044, 0.8519], ["O", 0.8681, 0.0982, 0.8088], ["Mg", 0.5331, 0.1553, 0.7657], ["O", 0.8508, 0.34, 0.9101], ["O", 0.0875, 0.2382, 0.911], ["O", 0.8854, 0.3452, 0.8053], ["O", 0.4729, 0.7905, 0.6914], ["O", 0.4283, 0.9357, 0.7413], ["Mg", 0.0239, 0.1806, 0.6607], ["O", 0.6571, 0.0783, 0.9046], ["Mg", 0.4998, 0.6657, 0.6572], ["Mg", 0.4971, 0.1788, 0.6664], ["P", 0.2518, 0.9171, 0.8213], ["O", 0.3274, 0.6613, 0.9645], ["O", 0.8252, 0.6582, 0.9629], ["O", 0.9988, 0.9869, 0.9645], ["P", 0.8258, 0.5029, 0.651], ["O", 0.5648, 0.3231, 0.7915], ["O", 0.6847, 0.2704, 0.7325], ["O", 0.2702, 0.8372, 0.848], ["Mg", 0.5416, 0.3695, 0.8772], ["O", 0.1667, 0.1696, 0.6865], ["O", 0.757, 0.5271, 0.8231], ["O", 0.3976, 0.6454, 0.8625], ["O", 0.3884, 0.529, 0.6927], ["O", 0.3265, 0.1715, 0.9644], ["O", 0.8163, 0.5061, 0.6835], ["Mg", 0.4966, 0.3087, 0.9442], ["O", 0.6691, 0.1769, 0.6822], ["O", 0.8471, 0.1599, 0.6397], ["O", 0.1767, 0.3659, 0.8028], ["O", 0.343, 0.1707, 0.639], ["O", 0.2129, 0.3366, 0.7474], ["O", 0.1729, 0.8473, 0.6402], ["Mg", 0.6624, 0.6862, 0.9396], ["Mg", 0.3325, 0.5031, 0.9439], ["Mg", 0.6696, 0.0084, 0.944], ["O", 0.1145, 0.1246, 0.784], ["Mg", 0.6691, 0.0155, 0.6588], ["O", 0.0071, 0.0069, 0.639], ["Mg", 0.3185, 0.7421, 0.7702], ["Mg", 0.1234, 0.6903, 0.8753], ["P", 0.3146, 0.9705, 0.7271], ["Mg", 0.3233, 0.8223, 0.9445], ["Mg", 0.3644, 0.5126, 0.8265]]}, "definitions": "The barrier for holes is the channel's valence edge less the insulator's, and that for electrons is the insulator's conduction edge less the channel's. By our own rule, the glass's valence edge passes over one filled level for every 20 anions, which in oxides usually puts it 0.2 to 0.7 eV under the highest, and with nitrogen can put it further. Its conduction edge passes over up to as many empty levels that are spread over fewer than ten atoms.", "run_times": ["r²SCAN and HSE06 on the channel's crystal (8 atoms): 8 s on 16 vCPUs (Intel Xeon).", "melt, quench and vibrations of the glass with PET-MAD, 6 runs (115 atoms): 2,301 to 2,423 s each on 4 vCPUs (AMD EPYC).", "r²SCAN relaxation of the glass in the DFT code, 6 runs (115 atoms): 158 to 1,501 s each on 16 vCPUs (Intel Xeon).", "levels of the glass in the DFT code, once with HSE06 and twice with dielectric-dependent PBE0, 6 runs (115 atoms): 297 to 558 s each on 16 vCPUs (Intel Xeon).", "melt and quench of the insulator on the channel with PET-MAD, 10 runs (293 atoms): 1,049 to 2,236 s each on 16 vCPUs (AMD EPYC).", "r²SCAN relaxation of the stack in the DFT code, 10 runs (389 atoms): 240 to 535 s each on 16 vCPUs (Intel Xeon)."]}